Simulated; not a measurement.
{"formula": "Sr2Mg3ZnSn4", "space_group": "P-4m2", "property": "electric field gradients and quadrupole couplings", "method": {"name": "r²SCAN", "program": "dft", "known_error": "In our tests on 74 crystals, 83 quadrupole couplings of various elements lay typically 10% from the measured ones, and within 25% four times in five, though small ones can be far off."}, "notes": ["The gradients are for atoms at rest. Vzz is the tensor's principal value of largest size. A coupling is the size of eQVzz/h, for the isotope's tabulated quadrupole moment Q (Stone, IAEA, INDC(NDS)-0833, 2021). A site's number counts its element's sites in the structure's order.", "Spin–orbit coupling is left out, which can move the gradients at and beside Sn. In our tests it moved some heavy elements' by next to nothing, and Bi's in Bi₂Se₃ by over half."], "caution": "Some of these results are doubtful; see the notes after them.", "structure": {"cell": {"a": 4.738, "c": 12.039}, "sites": [["Sr", "2g", 0, 0.5, 0.2428], ["Mg", "1a", 0, 0, 0], ["Mg", "2g", 0, 0.5, 0.639], ["Zn", "1b", 0.5, 0.5, 0], ["Sn", "1c", 0.5, 0.5, 0.5], ["Sn", "1d", 0, 0, 0.5], ["Sn", "2g", 0, 0.5, 0.8674]], "relaxed_in": "r²SCAN", "starting_structure": "a calculated one from the Alexandria database"}, "values": {"sites": {"Sr": {"Vzz_1e21_V_per_m2": 2.49, "asymmetry": 0.29, "isotope": "87Sr", "quadrupole_coupling_size_MHz": 18.3, "highest_NQR_line_MHz": 3.04}, "Mg1": {"Vzz_1e21_V_per_m2": -0.62, "asymmetry": 0.0, "isotope": "25Mg", "quadrupole_coupling_size_MHz": 2.97, "highest_NQR_line_MHz": 0.892}, "Mg2": {"Vzz_1e21_V_per_m2": -1.12, "asymmetry": 0.01, "isotope": "25Mg", "quadrupole_coupling_size_MHz": 5.4, "highest_NQR_line_MHz": 1.62}, "Zn": {"Vzz_1e21_V_per_m2": -0.7, "asymmetry": 0.0, "Vzz_axis": "along c", "isotope": "67Zn", "quadrupole_coupling_size_MHz": 2.07, "highest_NQR_line_MHz": 0.62}, "Sn1": {"Vzz_1e21_V_per_m2": -18.8, "asymmetry": 0.0}, "Sn2": {"Vzz_1e21_V_per_m2": -20.2, "asymmetry": 0.0}, "Sn3": {"Vzz_1e21_V_per_m2": 8.49, "asymmetry": 0.82}}}, "ground_state": {"method": "r²SCAN", "program": "dft", "energy_above_hull_meV_per_atom": 56, "magnetic_order": "none"}, "notes_on_the_results": {"notes": ["At Sr, Mg1, Mg2, Sn1, Sn2 and Sn3, a coarser mesh of k-points may change the gradient by up to a quarter, or by 0.04 × 10²¹ V/m² where it is small.", "Where the asymmetry is near 1, Vzz's sign and axis say little."]}, "run_times": {"this_property": ["r²SCAN single point with electric field gradients, 2 runs (10 atoms): 17 s (726 k-points) and 21 s (1,440 k-points) on 16 vCPUs (AMD EPYC)."]}}